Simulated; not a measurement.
{"material": "amorphous GeO₂", "defect": "Re in place of Ge", "method": "These results are calculated by density functional theory, in the hybrid HSE06 unless a key names another functional. The film is modelled by 6 periodic cells, with no surface, which were chosen from 11 for a low energy and a wide gap. First the learned potential PET-MAD-S 1.6 quenched them from the melt at about 60 K/ps, with springs to keep hot anions from pairing. r²SCAN then aged each by keeping whichever of over 100 local disturbances lowered it, and r²SCAN+rVV10 relaxed it to zero stress. Plain r²SCAN then relaxed its atoms once more. Each site is a random Ge atom of a cell. The film only relaxes about the defect, and isn't melted or annealed with it, so an impurity that was there during growth may be bonded otherwise. Our plane-wave PAW DFT code relaxed each charge at fixed volume and spin, first in r²SCAN (500 eV) from distorted starts and from the neighbouring charges' structures, and then in HSE06 (450 eV) from the best of those, at the k-point (¼, ¼, ¼), with Γ too for the band edges. Spin–orbit coupling and zero-point motion are left out. Charged cells have Kumagai and Oba's correction, and vertical levels that of Gake et al., both in our own code, with the film's dielectric constants from perturbation theory in r²SCAN, at Γ in one to three of its cells.", "known_error": "In our tests, mostly on vacancies, H and main-group guests in oxides and nitrides, a site's thermodynamic level in HSE06 moved by 0.05 eV in VASP at the same structures (root mean square), by 0.2 in a cell four times as large, and by 0.2 with 60% more starts, which moved a mean of six sites by 0.1. Most hardly moved, and a few by 1 eV or more. Those starts moved HSE06's vertical levels by 0.4 eV, and formation energies in both HSE06 and r²SCAN by 0.2, apart from two sites in Si₃N₄. Where we compared them, HSE06's gaps of such cells lay from about 1.5 eV under measured ones (SiO₂ and AlN) to about 1 over (Nb₂O₅), so whether a level near an edge is in a real film's gap isn't settled.", "check_against_measurements": "In HSE06, eleven vertical levels in amorphous oxides were 0.9 eV from measured absorption, photoemission and detrapping energies (root mean square), which misses our bar of 0.6, though an absorption also has the attraction that these leave out. The error in a change was 1.2 eV, against 2.1 for predicting none. HSE06's thermodynamic levels in two silicate glasses failed against redox potentials in melts: under 80% of pairs were in order, and changes were worse than predicting none. A melt compensates each charge and these cells don't, and the errors follow the defect's charge, by about 1 eV for each unit.", "warnings": [], "definitions": "A level is the Fermi level at which two relaxed charges are equal in energy, whatever barrier lies between them. A vertical level keeps the atoms of its first charge, and has no attraction between electron and hole. Each method's edges are its own highest filled and lowest empty levels of the same cell with nothing added. They can be tail states, and they and the film's own traps can lie on the miscoordinated atoms that a fast quench leaves. U is the level at which a charge gains an electron less that at which it loses one. It is given only at sites where every carrier is on or beside the defect, and the spin on the Re changes in both steps with no bond between anions made or broken, so its mean needn't be the difference of the mean levels. A carrier counts as spread if under about half of it lies in a sphere of 15 atoms' volume. So small a cell can't hold a shallow, hydrogen-like state. A state with no unpaired electron is spin-restricted. Each method has its own state of each charge, which is the lowest that it found, except that one with a spread carrier has to be 0.7 eV lower to count, and one with a carrier trapped elsewhere 0.5 eV. Charges that weren't tried can be lower, as the film itself can trap further carriers. A bond is any contact within 0.45 Å of the covalent radii's sum that no third atom bridges at over 80°. Formation energies have the Fermi level at the method's own valence edge, and exchange atoms with hcp Re and Ge. They leave out what the glass itself gained, where undoing the defect shows a gain. If the Re held all the change, its formal valence would be the charge plus 4.", "charges_tried": ["+2", "+1", "0", "−1"], "charges_left_out_as_too_large_for_the_cell": ["+3"], "sites": 6, "levels": [{"charges": "+2/+1", "above_valence_edge_in_hse06_ev": {"mean": 2.05, "standard_deviation": 0.26, "sites": 6}, "below_conduction_edge_in_hse06_ev": {"mean": 3.17, "standard_deviation": 0.24, "sites": 6}, "above_valence_edge_by_site_in_hse06_ev": [2.07, 2.38, 2.3, 1.74, 2.02, 1.8], "above_valence_edge_in_r2scan_ev": {"mean": 1.36, "standard_deviation": 0.22, "sites": 6}}, {"charges": "+1/0", "above_valence_edge_in_hse06_ev": {"mean": 3.61, "standard_deviation": 0.26, "sites": 6}, "below_conduction_edge_in_hse06_ev": {"mean": 1.61, "standard_deviation": 0.27, "sites": 6}, "above_valence_edge_by_site_in_hse06_ev": [3.76, 3.6, 3.52, 3.95, 3.17, 3.66], "above_valence_edge_in_r2scan_ev": {"mean": 2.63, "standard_deviation": 0.26, "sites": 6}}, {"charges": "0/−1", "above_valence_edge_in_hse06_ev": {"mean": 4.4, "standard_deviation": 0.37, "sites": 6}, "below_conduction_edge_in_hse06_ev": {"mean": 0.83, "standard_deviation": 0.39, "sites": 6}, "above_valence_edge_by_site_in_hse06_ev": [4.54, 4.08, 4.3, 4.2, 4.18, 5.07], "above_valence_edge_where_all_carriers_are_on_or_beside_the_defect_in_hse06_ev": {"mean": 4.26, "standard_deviation": 0.17, "sites": 5}, "above_valence_edge_in_r2scan_ev": {"mean": 3.42, "standard_deviation": 0.3, "sites": 6}, "notes_on_hse06": ["At 1 of the 6 sites a carrier lies mainly on the film's atoms beyond the defect's first neighbours at charge −1, in a trap that the film has anyway or that the defect made."]}], "vertical_levels": [{"from_charge": "+2", "to_charge": "+1", "above_valence_edge_in_hse06_ev": {"mean": 3.44, "standard_deviation": 0.48, "sites": 6}, "below_conduction_edge_in_hse06_ev": {"mean": 1.79, "standard_deviation": 0.46, "sites": 6}, "above_valence_edge_by_site_in_hse06_ev": [3.38, 4.04, 4.0, 2.92, 3.21, 3.08]}, {"from_charge": "+1", "to_charge": "+2", "above_valence_edge_in_hse06_ev": {"mean": 0.54, "standard_deviation": 0.1, "sites": 6}, "below_conduction_edge_in_hse06_ev": {"mean": 4.68, "standard_deviation": 0.12, "sites": 6}, "above_valence_edge_by_site_in_hse06_ev": [0.67, 0.5, 0.62, 0.52, 0.38, 0.55]}, {"from_charge": "+1", "to_charge": "0", "above_valence_edge_in_hse06_ev": {"mean": 4.96, "standard_deviation": 0.24, "sites": 6}, "below_conduction_edge_in_hse06_ev": {"mean": 0.27, "standard_deviation": 0.21, "sites": 6}, "above_valence_edge_by_site_in_hse06_ev": [5.24, 5.0, 4.99, 4.86, 4.54, 5.11]}, {"from_charge": "0", "to_charge": "+1", "above_valence_edge_in_hse06_ev": {"mean": 1.67, "standard_deviation": 0.3, "sites": 6}, "below_conduction_edge_in_hse06_ev": {"mean": 3.56, "standard_deviation": 0.38, "sites": 6}, "above_valence_edge_by_site_in_hse06_ev": [1.41, 1.38, 1.68, 1.99, 1.48, 2.06]}, {"from_charge": "0", "to_charge": "−1", "above_valence_edge_in_hse06_ev": {"mean": 5.49, "standard_deviation": 0.31, "sites": 4}, "below_conduction_edge_in_hse06_ev": {"mean": -0.22, "standard_deviation": 0.38, "sites": 4}, "above_valence_edge_by_site_in_hse06_ev": [5.4, 5.15, 5.5, null, 5.89, null], "notes_on_hse06": ["At 2 of the 6 sites it lies within the conduction band.", "At 2 of the 6 sites there is no value, as a carrier lay away from the defect, the orbital nearest the gap wasn't the defect's, the changed state wasn't found on it, or a calculation failed. The mean leaves such sites out."]}, {"from_charge": "−1", "to_charge": "0", "above_valence_edge_in_hse06_ev": {"mean": 2.99, "standard_deviation": 0.24, "sites": 5}, "below_conduction_edge_in_hse06_ev": {"mean": 2.25, "standard_deviation": 0.14, "sites": 5}, "above_valence_edge_by_site_in_hse06_ev": [3.39, 3.04, 2.87, 2.83, 2.81, null], "notes_on_hse06": ["At 1 of the 6 sites there is no value, as a carrier lay away from the defect, the orbital nearest the gap wasn't the defect's, the changed state wasn't found on it, or a calculation failed. The mean leaves such sites out."]}], "u_by_charge_in_hse06_ev": {"+1": {"mean": 1.56, "standard_deviation": 0.43, "sites": 6}, "0": {"mean": 0.66, "standard_deviation": 0.29, "sites": 5}}, "states_in_hse06": [{"charge": "+2", "sites_by_where_its_carriers_lie": {"on or beside the defect": 6}, "sites_where_it_is_the_lowest_of_the_charges_tried_somewhere_in_the_gap": 6, "sites_by_unpaired_electrons": {"1": 6}, "sites_by_element_with_most_spin": {"Re": 6}, "spin_on_the_added_Re_where_the_state_has_unpaired_electrons": {"mean": 0.67, "standard_deviation": 0.02, "sites": 6}, "bonds_of_the_added_Re": {"O": {"mean_number": 4.8, "mean_length_angstrom": 1.88}}, "formation_energy_in_r2scan_ev": {"mean": -1.29, "standard_deviation": 0.24, "sites": 6}}, {"charge": "+1", "sites_by_where_its_carriers_lie": {"on or beside the defect": 6}, "sites_where_it_is_the_lowest_of_the_charges_tried_somewhere_in_the_gap": 6, "sites_by_unpaired_electrons": {"2": 6}, "sites_by_element_with_most_spin": {"Re": 6}, "spin_on_the_added_Re_where_the_state_has_unpaired_electrons": {"mean": 1.41, "standard_deviation": 0.04, "sites": 6}, "bonds_of_the_added_Re": {"O": {"mean_number": 4.7, "mean_length_angstrom": 1.92}}, "formation_energy_in_r2scan_ev": {"mean": 0.06, "standard_deviation": 0.18, "sites": 6}}, {"charge": "0", "sites_by_where_its_carriers_lie": {"on or beside the defect": 6}, "sites_where_it_is_the_lowest_of_the_charges_tried_somewhere_in_the_gap": 6, "sites_by_unpaired_electrons": {"1": 4, "3": 2}, "sites_by_element_with_most_spin": {"Re": 6}, "spin_on_the_added_Re_where_the_state_has_unpaired_electrons": {"mean": 1.23, "standard_deviation": 0.77, "sites": 6}, "bonds_of_the_added_Re": {"O": {"mean_number": 4.2, "mean_length_angstrom": 1.9}, "Ge": {"mean_number": 0.7, "mean_length_angstrom": 2.61}}, "formation_energy_in_r2scan_ev": {"mean": 2.69, "standard_deviation": 0.31, "sites": 6}}, {"charge": "−1", "sites_by_where_its_carriers_lie": {"on or beside the defect": 5, "some trapped elsewhere in the film": 1}, "sites_where_it_is_the_lowest_of_the_charges_tried_somewhere_in_the_gap": 6, "sites_by_unpaired_electrons": {"2": 3, "0": 3}, "sites_by_element_with_most_spin": {"Re": 3}, "the_guests_spin_and_bonds_are_of": "the 5 of these sites with no carrier elsewhere", "spin_on_the_added_Re_where_the_state_has_unpaired_electrons": {"mean": 1.42, "standard_deviation": 0.07, "sites": 3}, "bonds_of_the_added_Re": {"O": {"mean_number": 4.2, "mean_length_angstrom": 1.94}, "Ge": {"mean_number": 1.0, "mean_length_angstrom": 2.5}}, "formation_energy_in_r2scan_ev": {"mean": 6.12, "standard_deviation": 0.39, "sites": 6}}], "film": {"cells": 6, "atoms_in_a_cell": {"Ge": 36, "O": 72}, "atoms_of_all_its_cells_by_number_of_bonds_in_r2scan": {"Ge": {"4": 215, "5": 1}, "O": {"2": 431, "3": 1}}, "density_in_r2scan_rvv10_g_per_cm3": 3.62, "static_dielectric_constant_in_r2scan": 5.36, "electronic_dielectric_constant_in_r2scan": 2.6, "gap_in_hse06_ev": 5.22, "gap_in_r2scan_ev": 3.94, "cells_found_to_trap_one_hole_stably_with_nothing_added_in_hse06": "6 of 6", "level_of_that_hole_above_valence_edge_in_hse06_ev": {"mean": 0.5, "standard_deviation": 0.11, "sites": 6}, "cells_found_to_trap_one_electron_stably_with_nothing_added_in_hse06": "1 of 6"}, "run_times": ["a batch of r²SCAN relaxations in our DFT code, 119 runs (108 atoms): 17 to 1,223 s each on 16 vCPUs (AMD EPYC, Intel Xeon).", "a batch of r²SCAN single points in our DFT code, 6 runs (108 atoms): 11 to 20 s each on 16 vCPUs (AMD EPYC).", "a batch of HSE06 relaxations in our DFT code, 43 runs (108 atoms): 94 to 1,788 s each on 16 vCPUs (AMD EPYC).", "a batch of HSE06 single points in our DFT code, 12 runs (108 atoms): 38 to 2,635 s each on 16 vCPUs (AMD EPYC, Intel Xeon)."]}